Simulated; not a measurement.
{"formula": "RbHgScF6", "space_group": "P312", "property": "relaxed structure and formation energy", "method": {"name": "r²SCAN", "program": "dft", "known_error": "On oxides and halides in our tests, it missed measured formation enthalpies by 0.07 eV per atom and volumes by 1% on average. Its competing phases and elements may have used any of our builds. Put on one zero, their energies agreed within 0.13 meV per atom in nine of ten, but about one magnetic run in fifty ended in another state."}, "notes": ["A learned potential took the relaxation's first steps, and DFT finished it. No distortion of lower symmetry was looked for, except any that an order of spins or orbitals brings, so the crystal may be unstable against one.", "The values with spin–orbit coupling rest on a further run, with no atom moved. All the others leave it out.", "The hull is built from a list of measured and predicted phases of these elements, in the same method. Most of those were relaxed by a learned potential and then loosely by DFT, which in a few left the potential's cell as it was.", "In our tests the cohesive energies of 22 transition metals missed by 0.4 eV per atom on average, and a compound carries its elements' errors in proportion.", "Our list of phases has no other structure of this formula, so none was compared.", "The gap of a halide in r²SCAN is typically 25 to 35% too narrow, by our tests.", "With spin–orbit coupling a gap in r²SCAN is usually too narrow, so it needn't be nearer the real one than the gap without."], "structure": {"cell": {"a": 5.906, "c": 5.725}, "sites": [["Rb", "1a", 0, 0, 0], ["Hg", "1d", "1/3", "2/3", 0.5], ["Sc", "1f", "2/3", "1/3", 0.5], ["F", "6l", 0.3966, 0.0354, 0.3028]], "relaxed_in": "r²SCAN", "before_relaxation": {"source": "a calculated one from the Alexandria database", "space_group": "P312", "cell": {"a": 6.001, "c": 5.728}, "sites": [["Rb", "1a", 0, 0, 0], ["Hg", "1d", "1/3", "2/3", 0.5], ["Sc", "1f", "2/3", "1/3", 0.5], ["F", "6l", 0.3991, 0.0367, 0.3005]]}}, "values": {"formation_energy_eV_per_atom": -3.083, "energy_above_hull_meV_per_atom": 55, "cohesive_energy_eV_per_atom": 4.25, "band_gap_eV": 4.01, "gap_is_direct": false, "least_direct_gap_eV": 4.02, "density_g_per_cm3": 4.27, "volume_Å3_per_atom": 19.21, "magnetic_order": "none", "formation_energy_with_spin_orbit_eV_per_atom": -3.076, "band_gap_with_spin_orbit_eV": 3.86, "least_direct_gap_with_spin_orbit_eV": 3.87, "dimensions_of_bonding": 3, "is_polar": false, "nearest_neighbours_Å": {"Sc–F": 2.03, "Hg–F": 2.31, "Rb–F": 2.84}, "neighbours": {"Rb": "6 F at 2.84 Å [RbF₆ octahedron, angles 87 to 99°]", "Hg": "6 F at 2.31 Å [HgF₆ octahedron, angles 71 to 98°]", "Sc": "6 F at 2.03 Å [ScF₆ octahedron, angles 83 to 94°]", "F": "1 Sc at 2.03 Å, 1 Hg at 2.31 Å (Sc–F–Hg 103°) and 1 Rb at 2.84 Å"}, "shortest_distances_of_other_pairs_Å": {"Hg–Sc": 3.41}, "lowest_mixture_of_other_formulas": [{"formula": "RbSc2F7", "space_group": "Cmmm", "share_of_atoms": 0.37, "formation_energy_eV_per_atom": -4.064, "structure_is_by_analogy": true}, {"formula": "HgF2", "space_group": "Fm-3m", "share_of_atoms": 0.333, "formation_energy_eV_per_atom": -1.614, "structure_is_from": "the Materials Project"}, {"formula": "Rb2ScF5", "space_group": "C2/m", "share_of_atoms": 0.296, "formation_energy_eV_per_atom": -3.697, "structure_is_by_analogy": true}], "energy_above_that_mixture_meV_per_atom": 55}, "notes_on_the_results": {"notes": ["Through its 6 F, Hg shares edges with 3 Sc. Through its 6 F, Sc shares edges with 3 Hg. That count leaves out Rb.", "The formation energy is relative to bcc Rb, solid Hg, hcp Sc (ferromagnetic in r²SCAN, unlike the real metal; the moments lower that metal by about 40 meV per Sc atom) and F₂ molecules.", "No moments survive from a start with parallel spins.", "The band gap is indirect, from a point near k = (0, 0, 0.24) to Γ. At their nearest, the two edges' k-points lie 0.26 Å⁻¹ apart. The least direct gap lies at Γ. Here k is in the reciprocal axes of the conventional cell."]}, "run_times": {"relaxation_and_ground_state": ["The learned potential PET-MAD, first guess at the structure, which DFT may not use (9 atoms): 16 s on 4 vCPUs (AMD EPYC).", "r²SCAN single point, 3 runs (9 atoms): from 9 s (4×4×4 k-mesh) to 18 s (7×7×7 k-mesh) on 4 vCPUs (Intel Xeon), summing to 44 s.", "r²SCAN relaxation (9 atoms, 4×4×4 k-mesh, 6 steps): 24 s on 4 vCPUs (Intel Xeon).", "r²SCAN single point with band energies, 2 runs (9 atoms, 4×4×4 k-mesh): 11 s (bands at 9 k-points) and 22 s (bands at 63 k-points) on 4 vCPUs (Intel Xeon).", "r²SCAN+SOC single point with band energies (9 atoms, 4×4×4 k-mesh, bands at 11 k-points): 25 s on 4 vCPUs (Intel Xeon).", "r²SCAN+SOC single point with band energies (9 atoms, 4×4×4 k-mesh, with a search for the band edges over many further k-points): 8 s on 16 vCPUs (Intel Xeon).", "Together these used 12 vCPU-minutes."]}}